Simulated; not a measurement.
{"formula": "CsKGa2Cl8", "space_group": "R-3", "property": "orbital make-up of the electronic states", "method": {"name": "r²SCAN+rVV10, with Löwdin's projections of the states", "program": "our DFT code", "known_error": "In our tests on 61 crystals, our DFT code and VASP agreed within 0.05 eV on a centre and 1 point on a share nine times in ten, but another choice of orbitals often changes a share by 10 to 60% of itself, and typically moves a centre by 0.1 eV, or by 0.3 for an early metal's d and 0.7 for a metal's p."}, "notes": ["Our DFT code projects the states on free atoms' orbitals, made orthogonal by Löwdin's method, and our own script averages over energy, so counts and shares are approximate.", "A shell's centre is the mean energy of the middle 80% of its filled states, over all its element's atoms, and its marks are the means around their 10% and 90% points. Its count includes its share of the bonds, so a formally empty shell has one too.", "Energies are from the valence-band top, and states are counted down to −17 eV. A shell may have gaps between its marks, so its centre is a mean and needn't be a level. Weight in a distant band can pull a mark far out, and the centre too.", "The shares of the highest filled and the lowest empty state are means over any states that are degenerate with them. Those within 0.3 eV can differ, since a flatter band nearby can outweigh that state.", "The empty d shell of Cs isn't projected on, so the other atoms' shares take in part of that weight.", "These states are calculated without spin–orbit coupling, which would split Cs 5p.", "The remaining notes are on the crystal's structure and ground state.", "The gap of a halide in r²SCAN+rVV10 is typically 25 to 35% too narrow, by our tests."], "caution": "Some of these results are doubtful; see the notes after them.", "structure": {"cell": {"a": 6.654, "c": 28.151}, "sites": [["Cs", "3a", 0, 0, 0], ["K", "3b", 0, 0, 0.5], ["Ga", "6c", 0, 0, 0.2556], ["Cl", "6c", 0, 0, 0.3331], ["Cl", "18f", 0.0007, 0.387, 0.4369]], "relaxed_in": "r²SCAN+rVV10", "starting_structure": "a calculated one from the Alexandria database"}, "values": {"filled_shells": {"Cs 5p": {"electrons_per_atom": 6.0, "centre_eV": -5.42, "lower_mark_eV": -5.5, "upper_mark_eV": -5.1}, "K 3p": {"electrons_per_atom": 6.0, "centre_eV": -10.89, "lower_mark_eV": -10.9, "upper_mark_eV": -10.9}, "Ga 4s": {"electrons_per_atom": 0.8, "centre_eV": -7.25, "lower_mark_eV": -14.1, "upper_mark_eV": -4.7}, "Ga 4p": {"electrons_per_atom": 1.5, "centre_eV": null, "lower_mark_eV": null, "upper_mark_eV": -1.9}, "Cl 3p": {"electrons_per_atom": 5.5, "centre_eV": -1.0, "lower_mark_eV": -3.0, "upper_mark_eV": -0.1}}, "shares_within_0.3_eV_of_the_valence_band_top_percent": {"Cl 3p": 99, "the rest": 1}, "shares_within_0.3_eV_of_the_conduction_band_bottom_percent": {"Ga 4s": 34, "Cl 3p": 25, "the rest": 40}, "shares_of_the_highest_filled_state_percent": {"Cl 3p": 99, "the rest": 1}, "shares_of_the_lowest_empty_state_percent": {"Ga 4s": 30, "Cl 3p": 21, "the rest": 49}}, "ground_state": {"method": "r²SCAN+rVV10", "program": "our DFT code", "energy_above_hull_meV_per_atom": 5, "magnetic_order": "none"}, "notes_on_the_results": {"notes": ["Part of Ga 4p lies far down, among the s bands, which pull its lower mark down to −14.1 eV, and can pull its centre too, which comes out at −6.37 eV, so neither is given as a value.", "The highest energy at which Cs 5p holds most of the states is −5.36 eV, and the next band begins 0.50 eV above that. The highest energy at which K 3p holds most of the states is −10.86 eV, and the next band begins 5.35 eV above that.", "The rest of the states lies in shells that aren't named, such as most elements' outer s, or in no orbital, as between the atoms. At the conduction-band bottom it is so large that the named shells are a poor description. Most metals' empty p shells aren't projected on, so their neighbours' counts and shares take in part of that weight."]}, "run_times": {"this_property": ["Our DFT code, r²SCAN+rVV10 single point with density of states (12 atoms, 5×5×5 k-mesh, 10×10×10 k-mesh for the density of states): 18 s on 16 vCPUs (AMD EPYC)."]}}